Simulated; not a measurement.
{"formula": "Sr2CaWO6", "space_group": "C2/m", "property": "relaxed structure and formation energy", "method": {"name": "r²SCAN", "program": "dft", "known_error": "On oxides and halides in our tests, it missed measured formation enthalpies by 0.07 eV per atom and volumes by 1% on average. Its competing phases and elements may have used any of our builds. Put on one zero, their energies agreed within 0.13 meV per atom in nine of ten, but about one magnetic run in fifty ended in another state."}, "notes": ["A learned potential took the relaxation's first steps, and DFT finished it. No distortion of lower symmetry was looked for, except any that an order of spins or orbitals brings, so the crystal may be unstable against one.", "The values with spin–orbit coupling rest on a further run, with no atom moved. All the others leave it out.", "The hull is built from a list of measured and predicted phases of these elements, in the same method. Most of those were relaxed by a learned potential and then loosely by DFT, which in a few left the potential's cell as it was.", "In our tests the cohesive energies of 22 transition metals missed by 0.4 eV per atom on average, and a compound carries its elements' errors in proportion.", "A label such as O1 counts that element's sites, in the structure's order.", "Through its 9 O, Sr shares faces with 1 Sr, 1 Ca and 2 W, edges with 4 Sr, 3 Ca and 1 W, and corners with 6 Sr and 1 W. Through its 6 O, Ca shares faces with 2 Sr, edges with 6 Sr, and corners with 6 W. Through its 6 O, W shares faces with 4 Sr, edges with 2 Sr, and corners with 2 Sr and 6 Ca.", "The formation energy is relative to fcc Sr (ferromagnetic in r²SCAN, unlike the real metal; the moments lower that metal by about 8 meV per Sr atom), fcc Ca, bcc W and O₂ molecules.", "In a wide-gap oxide of Ti, V, Nb, Ta, Mo or W, the gap in r²SCAN is typically 0 to 15% below the measured edge of absorption, by our tests."], "caution": "Some of these results are doubtful; see the notes after them.", "structure": {"cell": {"a": 9.969, "b": 5.79, "c": 5.857, "beta": 124.79}, "sites": [["Sr", "4i", 0.2473, 0, 0.7343], ["Ca", "2a", 0, 0, 0], ["W", "2d", 0, 0.5, 0.5], ["O", "4i", 0.2752, 0, 0.1858], ["O", "8j", 0.0503, 0.267, 0.3253]], "relaxed_in": "r²SCAN", "before_relaxation": {"source": "a calculated one from the Alexandria database", "space_group": "C2/m", "cell": {"a": 10.102, "b": 5.876, "c": 5.916, "beta": 124.65}, "sites": [["Sr", "4i", 0.2474, 0, 0.7321], ["Ca", "2a", 0, 0, 0], ["W", "2d", 0, 0.5, 0.5], ["O", "4i", 0.2751, 0, 0.1815], ["O", "8j", 0.0527, 0.2662, 0.3266]]}}, "values": {"formation_energy_eV_per_atom": -3.049, "energy_above_hull_meV_per_atom": 10, "cohesive_energy_eV_per_atom": 6.12, "band_gap_eV": 3.49, "gap_is_direct": false, "least_direct_gap_eV": 3.55, "density_g_per_cm3": 5.92, "volume_Å3_per_atom": 13.88, "magnetic_order": "none", "formation_energy_with_spin_orbit_eV_per_atom": -3.044, "band_gap_with_spin_orbit_eV": 3.47, "least_direct_gap_with_spin_orbit_eV": 3.52, "dimensions_of_bonding": 3, "is_polar": false, "nearest_neighbours_Å": {"W–O": 1.92, "Ca–O": 2.28, "Sr–O": 2.5}, "neighbours": {"Sr": "9 O (5 at 2.50 to 2.61 and 4 at 2.96 to 3.18 Å) [3 more O at 3.32 to 3.38 Å]", "Ca": "6 O (4 at 2.28 and 2 at 2.30 Å) [CaO₆ octahedron, angles 86 to 94°]", "W": "6 O at 1.92 Å [WO₆ octahedron]", "O1": "1 W at 1.92 Å, 1 Ca at 2.30 Å and 3 Sr (1 at 2.50 and 2 at 2.96 Å)", "O2": "1 W at 1.92 Å, 1 Ca at 2.28 Å and 3 Sr (1 at 2.57, 1 at 2.61 and 1 at 3.18 Å)"}, "shortest_distances_of_other_pairs_Å": {"Sr–W": 3.49, "Sr–Ca": 3.53}, "lowest_mixture_of_other_formulas": [{"formula": "Sr2WO5", "space_group": "C2/m", "share_of_atoms": 0.8, "formation_energy_eV_per_atom": -2.97, "structure_is_from": "our own calculations"}, {"formula": "CaO", "space_group": "Fm-3m", "share_of_atoms": 0.2, "formation_energy_eV_per_atom": -3.219, "structure_is_from": "the Materials Project"}], "energy_above_that_mixture_meV_per_atom": -29}, "measured": ["Measured on Sr2CaWO6 (P21/c): band gap 3.6 eV (powder, diffuse reflectance).", "Measured on Sr2CaWO6 (double perovskite, P21/c): band gap 3.51 eV (powder, optical gap quoted from earlier work).", "Measured on Sr2CaWO6 (P21/c): optical gap 3.6 eV (at room temperature, from the onset of optical absorption).", "Measured on Sr2CaWO6 (P21/c): volume 13.84 Å³/atom (293 K, diffraction)."], "notes_on_the_results": {"notes": ["The crystal lies 10 meV per atom above another structure of this formula, a measured one (COD 2104688) in space group P2_1/c. That structure has a formation energy of −3.058 eV per atom and 13.9 Å³ per atom, and is listed with 20 atoms in its primitive cell. On its own mesh of k-points, that structure's gap is 3.6 eV in r²SCAN.", "No moments survive from a start with parallel spins.", "The band gap is indirect, from the zone-boundary point k = (0, 0, 0.5) to the zone-boundary point k = (1, 0, 0). The least direct gap lies at the zone-boundary point k = (1, 0, 0). Here k is in the reciprocal axes of the conventional cell."]}, "run_times": {"relaxation_and_ground_state": ["The learned potential PET-MAD, first guess at the structure, which DFT may not use (10 atoms): 14 s on 4 vCPUs (AMD EPYC).", "r²SCAN single point, 3 runs (10 atoms): from 6 s (48 k-points) to 17 s (300 k-points) on 4 vCPUs (AMD EPYC), summing to 32 s.", "r²SCAN relaxation (10 atoms, 4×4×4 k-mesh, 4 steps): 11 s on 4 vCPUs (AMD EPYC).", "r²SCAN single point with band energies, 3 runs (10 atoms, 4×4×4 k-mesh): from 8 s (bands at 33 k-points) to 15 s (bands at 135 k-points) on 4 vCPUs (AMD EPYC), summing to 34 s.", "r²SCAN+SOC single point with band energies (10 atoms, 48 k-points, bands at 10 k-points): 5 s on 16 vCPUs (AMD EPYC).", "Together these used 7.4 vCPU-minutes."]}}